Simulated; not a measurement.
{"series": "the step H in the O vacancy + H on a nearby anion → the vacancy + H₂, in a cell of charge +2, at the O vacancy of amorphous HfO₂ in a stack of amorphous HfO₂ on amorphous InGaZn₄O₇, by its depth at interface 2, amorphous InGaZn₄O₇ over amorphous HfO₂", "what_changes": "its depth, and with it the local bonds and strain, which differ from site to site", "about": "These values are gathered from the members' own records, and the series may have further members that aren't given here. A pair of members is compared in the methods that have both. The methods disagree on it if two put it in opposite orders, each by more than any stated margin, and it's otherwise too close to tell if one is within that margin. Signs are counted likewise. A percentage is null where the mean size is within the margin. Agreement between methods doesn't show that they're right.", "quantities": [{"quantity": "the barrier from the start, in eV", "methods_and_checks": ["Plane-wave PAW DFT, with waves that fade out about a cutoff of 510 eV and end at 561, the one k-point (¼, ¼, ¼) and 0.01 eV of Gaussian smearing. A learned potential proposed each route, and r²SCAN and HSE06 each relaxed its ends and its elastic band, unless a member's note says otherwise. The other hybrids are single points on HSE06's path, and the other functionals on r²SCAN's. Each member has its own lowest route, so the partner atoms can differ, as well as what the series changes. A route has a start and an end. Each is this route's own local minimum, with the reactants or the products side by side, and their lowest form can lie well under it. Against 10 measured activation energies of H₂'s reaction with dangling bonds and of the H's loss, with zero-point terms, HSE06 was 0.35 eV off on average (16% of their size). That missed our marks, but beat predicting no change between like cases. The others' mean misses were: HISS 0.36 eV (17%), r²SCAN 0.39 eV (18%). At the Si and Ge of a channel, its barriers counted from H₂ in the gas were on average 0.33 eV too low (21%), and its energies to free an H atom 0.48 eV too high (18%). Some of the measured barriers count from H₂ dissolved in the oxide, which could move that first error by 0.1 eV (6%) either way. Those are all in Si, SiGe, SiC or SiO₂, and no other material's, passivant's or step's energy was checked."], "members": [{"member": "at a depth of -0.1 Å (O188, which was bonded to two Hf and one Zn)", "HSE06": 1.05, "HISS": 1.13, "r²SCAN": 0.92}, {"member": "at a depth of 0.8 Å (O209, which was bonded to three Hf)", "note": "In r²SCAN another route's start, with the reactants placed otherwise, lies 0.19 eV under this one's, so the barrier from there is that much higher. In r²SCAN another route's end, with the products placed otherwise, lies 0.10 eV under this one's, so the barrier from there is that much higher.", "HSE06": 0.24, "HISS": 0.28, "r²SCAN": 0.15}, {"member": "at a depth of 1.8 Å (O108, which was bonded to three Hf)", "note": "In HSE06 O237 has left its own site at the end, and lies 0.5 Å from the vacancy's. So the vacancy has moved, and the energies that use the end include that move. In r²SCAN another route's end, with the products placed otherwise, lies 0.09 eV under this one's, so the barrier from there is that much higher. The two paths differ in whether Hf179–H264 changes, so some of the functionals' spread may come from that.", "HSE06": 1.08, "HISS": 1.18, "r²SCAN": 0.98}, {"member": "at a depth of 5.5 Å (O72, which was bonded to four Hf)", "note": "In HSE06 and r²SCAN the end's H₂ is stretched, so it is bound to the site and not free. In HSE06 the path from the end has to climb at least 0.91 eV out of a well past the top, which is more than its barrier. So no rate is given that way. In HSE06 the path passes a well of at least 0.91 eV, so it is more than one step, and only one of its tops was climbed. In r²SCAN the path passes a well of at least 0.47 eV, so it is more than one step, and only one of its tops was climbed. In r²SCAN another route's start, with the reactants placed otherwise, lies 0.17 eV under this one's, so the barrier from there is that much higher. The two paths differ in whether Hf155–O186 changes, so some of the functionals' spread may come from that.", "HSE06": 1.78, "HISS": 1.89, "r²SCAN": 1.65}], "agreement": {"margin": 0.05, "all methods": {"on_each_member's_sign": {"agree": 4, "disagree": 0}, "on_each_pair's_order": {"agree": 5, "disagree": 0, "too_close_to_tell": 1}}, "HISS against HSE06": {"on_each_member's_sign": {"agree": 4, "disagree": 0}, "on_each_pair's_order": {"agree": 5, "disagree": 0, "too_close_to_tell": 1}, "mean_difference": 0.0825, "mean_absolute_difference_as_percent_of_the_mean_size": 8.0, "mean_absolute_difference_in_changes_between_members_as_percent_of_their_mean_size": 4.9}, "r²SCAN against HSE06": {"on_each_member's_sign": {"agree": 4, "disagree": 0}, "on_each_pair's_order": {"agree": 5, "disagree": 0, "too_close_to_tell": 1}, "mean_difference": -0.113, "mean_absolute_difference_as_percent_of_the_mean_size": 10.8, "mean_absolute_difference_in_changes_between_members_as_percent_of_their_mean_size": 3.2}}}, {"quantity": "the reverse barrier, in eV", "methods_and_checks": ["Plane-wave PAW DFT, with waves that fade out about a cutoff of 510 eV and end at 561, the one k-point (¼, ¼, ¼) and 0.01 eV of Gaussian smearing. A learned potential proposed each route, and r²SCAN and HSE06 each relaxed its ends and its elastic band, unless a member's note says otherwise. The other hybrids are single points on HSE06's path, and the other functionals on r²SCAN's. Each member has its own lowest route, so the partner atoms can differ, as well as what the series changes. A route has a start and an end. Each is this route's own local minimum, with the reactants or the products side by side, and their lowest form can lie well under it. Against 10 measured activation energies of H₂'s reaction with dangling bonds and of the H's loss, with zero-point terms, HSE06 was 0.35 eV off on average (16% of their size). That missed our marks, but beat predicting no change between like cases. The others' mean misses were: HISS 0.36 eV (17%), r²SCAN 0.39 eV (18%). At the Si and Ge of a channel, its barriers counted from H₂ in the gas were on average 0.33 eV too low (21%), and its energies to free an H atom 0.48 eV too high (18%). Some of the measured barriers count from H₂ dissolved in the oxide, which could move that first error by 0.1 eV (6%) either way. Those are all in Si, SiGe, SiC or SiO₂, and no other material's, passivant's or step's energy was checked."], "members": [{"member": "at a depth of -0.1 Å (O188, which was bonded to two Hf and one Zn)", "HSE06": 0.08, "HISS": 0.12, "r²SCAN": 0.08}, {"member": "at a depth of 0.8 Å (O209, which was bonded to three Hf)", "note": "In r²SCAN another route's start, with the reactants placed otherwise, lies 0.19 eV under this one's, so the barrier from there is that much higher. In r²SCAN another route's end, with the products placed otherwise, lies 0.10 eV under this one's, so the barrier from there is that much higher.", "HSE06": 0.1, "HISS": 0.14, "r²SCAN": 0.11}, {"member": "at a depth of 1.8 Å (O108, which was bonded to three Hf)", "note": "In HSE06 O237 has left its own site at the end, and lies 0.5 Å from the vacancy's. So the vacancy has moved, and the energies that use the end include that move. In r²SCAN another route's end, with the products placed otherwise, lies 0.09 eV under this one's, so the barrier from there is that much higher. The two paths differ in whether Hf179–H264 changes, so some of the functionals' spread may come from that.", "HSE06": 0.65, "HISS": 0.75, "r²SCAN": 0.64}, {"member": "at a depth of 5.5 Å (O72, which was bonded to four Hf)", "note": "In HSE06 and r²SCAN the end's H₂ is stretched, so it is bound to the site and not free. In HSE06 the path from the end has to climb at least 0.91 eV out of a well past the top, which is more than its barrier. So no rate is given that way. In HSE06 the path passes a well of at least 0.91 eV, so it is more than one step, and only one of its tops was climbed. In r²SCAN the path passes a well of at least 0.47 eV, so it is more than one step, and only one of its tops was climbed. In r²SCAN another route's start, with the reactants placed otherwise, lies 0.17 eV under this one's, so the barrier from there is that much higher. The two paths differ in whether Hf155–O186 changes, so some of the functionals' spread may come from that.", "HSE06": 0.36, "HISS": 0.43, "r²SCAN": 0.37}], "agreement": {"margin": 0.05, "all methods": {"on_each_member's_sign": {"agree": 4, "disagree": 0}, "on_each_pair's_order": {"agree": 5, "disagree": 0, "too_close_to_tell": 1}}, "HISS against HSE06": {"on_each_member's_sign": {"agree": 4, "disagree": 0}, "on_each_pair's_order": {"agree": 5, "disagree": 0, "too_close_to_tell": 1}, "mean_difference": 0.0625, "mean_absolute_difference_as_percent_of_the_mean_size": 21.0, "mean_absolute_difference_in_changes_between_members_as_percent_of_their_mean_size": 10.7}, "r²SCAN against HSE06": {"on_each_member's_sign": {"agree": 4, "disagree": 0}, "on_each_pair's_order": {"agree": 5, "disagree": 0, "too_close_to_tell": 1}, "mean_difference": 0.0025, "mean_absolute_difference_as_percent_of_the_mean_size": 2.5, "mean_absolute_difference_in_changes_between_members_as_percent_of_their_mean_size": 3.6}}}, {"quantity": "the reaction energy, in eV", "methods_and_checks": ["Plane-wave PAW DFT, with waves that fade out about a cutoff of 510 eV and end at 561, the one k-point (¼, ¼, ¼) and 0.01 eV of Gaussian smearing. A learned potential proposed each route, and r²SCAN and HSE06 each relaxed its ends and its elastic band, unless a member's note says otherwise. The other hybrids are single points on HSE06's path, and the other functionals on r²SCAN's. Each member has its own lowest route, so the partner atoms can differ, as well as what the series changes. A route has a start and an end. Each is this route's own local minimum, with the reactants or the products side by side, and their lowest form can lie well under it. Against 10 measured activation energies of H₂'s reaction with dangling bonds and of the H's loss, with zero-point terms, HSE06 was 0.35 eV off on average (16% of their size). That missed our marks, but beat predicting no change between like cases. The others' mean misses were: HISS 0.36 eV (17%), r²SCAN 0.39 eV (18%). At the Si and Ge of a channel, its barriers counted from H₂ in the gas were on average 0.33 eV too low (21%), and its energies to free an H atom 0.48 eV too high (18%). Some of the measured barriers count from H₂ dissolved in the oxide, which could move that first error by 0.1 eV (6%) either way. Those are all in Si, SiGe, SiC or SiO₂, and no other material's, passivant's or step's energy was checked."], "members": [{"member": "at a depth of -0.1 Å (O188, which was bonded to two Hf and one Zn)", "HSE06": 0.97, "HISS": 1.01, "r²SCAN": 0.84}, {"member": "at a depth of 0.8 Å (O209, which was bonded to three Hf)", "note": "In r²SCAN another route's start, with the reactants placed otherwise, lies 0.19 eV under this one's, so the barrier from there is that much higher. In r²SCAN another route's end, with the products placed otherwise, lies 0.10 eV under this one's, so the barrier from there is that much higher.", "HSE06": 0.14, "HISS": 0.14, "r²SCAN": 0.04}, {"member": "at a depth of 1.8 Å (O108, which was bonded to three Hf)", "note": "In HSE06 O237 has left its own site at the end, and lies 0.5 Å from the vacancy's. So the vacancy has moved, and the energies that use the end include that move. In r²SCAN another route's end, with the products placed otherwise, lies 0.09 eV under this one's, so the barrier from there is that much higher. The two paths differ in whether Hf179–H264 changes, so some of the functionals' spread may come from that.", "HSE06": 0.43, "HISS": 0.43, "r²SCAN": 0.34}, {"member": "at a depth of 5.5 Å (O72, which was bonded to four Hf)", "note": "In HSE06 and r²SCAN the end's H₂ is stretched, so it is bound to the site and not free. In HSE06 the path from the end has to climb at least 0.91 eV out of a well past the top, which is more than its barrier. So no rate is given that way. In HSE06 the path passes a well of at least 0.91 eV, so it is more than one step, and only one of its tops was climbed. In r²SCAN the path passes a well of at least 0.47 eV, so it is more than one step, and only one of its tops was climbed. In r²SCAN another route's start, with the reactants placed otherwise, lies 0.17 eV under this one's, so the barrier from there is that much higher. The two paths differ in whether Hf155–O186 changes, so some of the functionals' spread may come from that.", "HSE06": 1.42, "HISS": 1.47, "r²SCAN": 1.28}], "agreement": {"margin": 0.05, "all methods": {"on_each_member's_sign": {"agree": 3, "disagree": 0, "too_close_to_tell": 1}, "on_each_pair's_order": {"agree": 6, "disagree": 0}}, "HISS against HSE06": {"on_each_member's_sign": {"agree": 4, "disagree": 0}, "on_each_pair's_order": {"agree": 6, "disagree": 0}, "mean_difference": 0.0225, "mean_absolute_difference_as_percent_of_the_mean_size": 3.0, "mean_absolute_difference_in_changes_between_members_as_percent_of_their_mean_size": 4.3}, "r²SCAN against HSE06": {"on_each_member's_sign": {"agree": 3, "disagree": 0, "too_close_to_tell": 1}, "on_each_pair's_order": {"agree": 6, "disagree": 0}, "mean_difference": -0.115, "mean_absolute_difference_as_percent_of_the_mean_size": 15.5, "mean_absolute_difference_in_changes_between_members_as_percent_of_their_mean_size": 4.1}}}]}